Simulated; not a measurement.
{"formula": "Mg2Si", "space_group": "Fm-3m", "property": "relaxed structure and ground state", "method": {"name": "PBE+D3", "program": "dft", "in_general": "The crystal is relaxed with density functional theory in a plane-wave PAW code, using PBE+D3, with spin. That is PBE, a GGA functional, with the D3(BJ) correction for dispersion forces. DFT starts from a learned potential's guess (PET-MAD or PET-OMat) where that lies near the starting structure, and from the starting structure too where the guess goes far. A few collinear magnetic orders are tried wherever a moment survives, and the relaxation keeps the starting symmetry unless such an order lowers it. All this is at 0 K, for perfectly ordered crystals, without zero-point energy, spin–orbit coupling or a Hubbard U."}, "structure": {"cell": {"a": 6.274}, "sites": [["Mg", "8c", 0.25, 0.25, 0.25], ["Si", "4a", 0, 0, 0]], "relaxed_in": "PBE+D3", "starting_structure": "a measured one from the Crystallography Open Database", "before_relaxation": {"space_group": "Fm-3m", "cell": {"a": 6.35}, "sites": [["Mg", "8c", 0.25, 0.25, 0.25], ["Si", "4a", 0, 0, 0]]}}, "values": {"volume_Å3_per_atom": 20.58, "density_g_per_cm3": 2.06, "formation_energy_eV_per_atom": -0.161, "band_gap_eV": 0.16, "least_direct_gap_eV": 2.1, "magnetic_order": "none"}, "measured": ["Measured at an unlisted temperature: a = 6.350 Å (Zeitschrift für Metallkunde 66, 605, 1975; COD 1537740). The relaxed volume is 3.5% smaller."], "notes_on_the_results": {"notes": ["Relaxed Mg₂Si: space group Fm-3m, 3 atoms in the primitive cell, 20.58 Å³ per atom, 2.06 g/cm³", "Neighbours: Mg has 4 Si at 2.72 Å and 6 Mg at 3.14 Å. Si has 8 Mg at 2.72 Å [cube].", "Formation energy: −0.161 eV per atom, from hcp Mg (space group P6_3/mmc) and Si (space group Fd-3m).", "Magnetism: no moments survive from a start with parallel spins.", "Band gap (PBE+D3): 0.16 eV, indirect, from Γ to X. The least direct gap is 2.10 eV, at Γ."]}, "run_times": {"this_calculation": ["PBE+D3 single point, 4 runs (3 atoms): from 1 s (5×5×5 k-mesh, spin-polarised) to 1 s (6×6×6 k-mesh, light settings) on 4 vCPUs, summing to 4 s.", "PBE+D3 relaxation (3 atoms, 7×7×7 k-mesh, 4 steps): 2 s on 4 vCPUs (AMD EPYC).", "PBE+D3 single point with band energies, 3 runs (3 atoms, 7×7×7 k-mesh): from 1 s (bands at 17 k-points) to 2 s (bands at 73 k-points) on 4 vCPUs, summing to 4 s.", "s-dftd3, D3 dispersion energies at several volumes (3 atoms): 1 s on 4 vCPUs (AMD EPYC).", "Together these used 44 vCPU-seconds."]}}